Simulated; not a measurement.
{"title": "Selective deposition: H₂ [hydrogen] on what RuO₄ [ruthenium tetroxide] leaves on amorphous Al₂O₃ with 7.2 OH per nm²", "notation": "A star marks what is bound to the surface. ·H marks a molecule or ligand that has taken up a hydrogen. ·H₂ marks one that has taken up two. Where an atom is called the face's, it may be the fragment's.", "series": [{"series": "Selective deposition: H₂ [hydrogen] on what RuO₄ [ruthenium tetroxide] leaves on each surface", "what_changes": "the surface"}, {"series": "Selective deposition: H₂ [hydrogen] on what each precursor leaves on amorphous Al₂O₃ with 7.2 OH per nm²", "what_changes": "the precursor"}, {"series": "Selective deposition: each co-reactant on what RuO₄ [ruthenium tetroxide] leaves on amorphous Al₂O₃ with 7.2 OH per nm²", "what_changes": "the co-reactant"}], "method": {"slab": "The slab was cut from a glass that the learned potential PET-MAD-S 1.6 quenched from the melt, and that r²SCAN+rVV10 relaxed to zero stress. Its lower part is held, and carries three split water molecules. That potential placed the water, and annealed the slab, and r²SCAN+rVV10 then chose among several forms. It carries the product of the fastest first reaction that was found, O–H* + RuO₄ → O–RuO₃(OH)*. For this record DFT relaxed all but the 52 held atoms of the slab's 116 (Al₃₆RuH₁₄O₆₅), in a periodic cell of 10.36 by 10.70 Å at 90° (1.11 nm²) that is 27.5 Å high.", "dft": "Plane-wave PAW DFT, with a cutoff of 540 eV (around which the plane waves fade out), the Γ point alone, Gaussian smearing of 0.01 eV and a dipole correction. Each gas is one molecule in a box, at the same cutoff. Structures were converged on r²SCAN+rVV10's own forces, to 0.03 eV/Å unless a doubt says otherwise, by our optimiser, in which a learned potential only chooses the next point. Each energy is then a single point with a search for lower electronic states, magnetic ones included. The values in HSE06-D3(BJ), optB88-vdW and rev-vdW-DF2 are such single points on r²SCAN+rVV10's structures, and not those methods' own minima or saddles. ωB97M-V was run only where r²SCAN+rVV10 gives the slab a gap of over 1.2 eV in all the states concerned.", "search_for_poses": "The bound state is the lowest unreacted one that the searches for reactions met, so only places near the reacting sites were tried.", "search_for_reactions": "The sorts of reaction were chosen by rule, from the molecule's groups and the face's sites. Each was searched with the potential PET-MAD (PET-MAD-S 1.6, learned from r²SCAN without spin), with D3(BJ) added, from many docked starts at a few sites of each kind, by climbing from half-made bonds and by driving them. A second search with a learned potential proposed further paths. DFT followed the likeliest paths of the likeliest sorts, going by their tops and by how firmly their products are held. A product is its own path's, and a lower one may lie at another site. A saddle has a negative curvature in DFT, and was followed down on both sides. No barrier was searched for between the gas, the bound state and a path's own start. A lower path, or another reaction altogether, may exist.", "warnings": "The optimiser's points go through the program's interface for dynamics, which can warn of a trajectory's energy whenever the search jumps to an unrelated structure. A real change of electronic state at a given structure shows against its single point, and is then listed as a doubt.", "states": "All of these are r²SCAN+rVV10's, unless a key names another method. An atom's number is its place in the cell, and a bonded neighbour is any atom within about 1.3 times the sum of the covalent radii, which at a saddle can be a mere contact. Energies count from the surface before the step, with any arriving gas far away. An imaginary wavenumber is from DFT's curvature along a direction that the optimiser's model gave, so its size is a lower limit. Atoms' moments are Hirshfeld's. A slab's gap and edges are those of the whole thin slab at its k-points, surface states and underside included, so they aren't the material's own. Where a molecule has no bound empty level, its LUMO is a state of its box. The dipole is the whole cell's, and is positive where its positive end is on top. Lists of vibrations hold the other atoms still, and so can give a smaller imaginary one. Positions are those of the molecule and the atoms that hold it, with the vacuum along +z."}, "known_errors": ["This method's transition states missed our check against measurements: r²SCAN+rVV10 put 18 of 19, mostly of small molecules on silicon and metals, lower against the gas than experiments do, and was off by 0.38 eV on average (76% of their mean size, or 3.7 decades in a rate at 250 °C), and rev-vdW-DF2 by 0.30 eV (59%). A second check judged r²SCAN+rVV10's mean errors by pass marks that we fixed beforehand. Its measurements are mostly of small molecules, and its desorptions mostly of weakly bound ones, near 200 K. The 55 free-energy barriers to desorption from metals were 22% off, mostly too high, which passes, but is no better than guessing one value for all (rev-vdW-DF2 was 30% off, mostly too low, and misses). Without Au and Ag r²SCAN+rVV10's error is 32%, which would miss. The 31 on bare oxides and graphite were 18% off, which passes (rev-vdW-DF2 was 29% off, and misses). The 20 prefactors of desorption were 1.5 decades off, mostly too high, which only just passes, but is no better than guessing one value for all. The 16 free-energy barriers to a first reaction on metals were 26% off, mostly too low, which misses (rev-vdW-DF2 was 26% off, mostly too low, and misses). The 14 free-energy barriers to a layer's decomposition on metals were 51% off, mostly too high, which misses, and is no better than guessing one value for all (rev-vdW-DF2 was 50% off, and misses). The worst was four times too high, in a perfect layer that left its fragments no free site, and 3 more layers gave no value. The 10 chances that a precursor reacts at a collision were 4.2 decades off, too high in 8, which misses, and is no better than guessing one value for all (rev-vdW-DF2 was 4.0 decades off, too high in 8, and misses). About half of those references are our estimates from the dose that saturates a face, whereas the calculation is for its best site. The 12 chances that H₂ or CH₄ reacts at a collision with a metal were 1.6 decades off, too high in 12, which passes (rev-vdW-DF2 was 1.0 decades off, too high in 10, and passes). The 43 full layers' densities were 27% off, which misses. On metals the outcome was right for 42 of 43 molecules that react on heating, and 18 of 27 that leave whole, which misses. Another 5 of its slowest cases hadn't ended. No rate was checked for a precursor of Mo, Ru or Hf, on a native oxide, or for any precursor on a layer.", "In r²SCAN+rVV10, 39 bound states moved by 0.02 eV on average (1% of the binding), and by 0.2 eV at most. The tops of 34 fastest reactions moved by 0.11 eV (11% of the barrier): four were lower by 0.1 to 0.5 eV, and three were higher, the worst by 0.8 and 1.2 eV. Once a slower reaction's top fell by 0.5 eV, which made it the fastest. Both searches share their potentials and their rules for sites, so they can miss the same path.", "Outside the rates, energies are electronic ones, extrapolated to no smearing, with no zero-point, thermal or entropy terms and no spin–orbit coupling. They hold for this slab and coverage, and the slab's size wasn't varied for this case.", "The face is one ideal slab, without steps, defects or impurities other than any that its description names, and it carries one such molecule in each cell.", "These are calculated steps on ideal slabs, and no forecast of whether or where a film grows, even where the methods agree. A rule that we built on such steps called 22 of 50 published cases of selective deposition rightly (44%), where always saying “no selectivity” gets 25.", "The Al₂O₃ slab isn't in its lowest form. The values here count from the slab as it was prepared, unless they say otherwise."], "doubts": ["This is one patch of 1.1 nm² of one glass, whose sites differ from each other and from other patches'."], "binding": {"value": {"quantity": "adsorption energy, which is negative where it binds. With its sign turned it's the barrier to desorption, if none lies in the way of adsorption", "eV": {"r²SCAN+rVV10": -0.11, "HSE06-D3(BJ)": -0.13, "optB88-vdW": -0.14, "rev-vdW-DF2": -0.11}, "agreement": "The slab's 4 methods with dispersion agree on the sign, and span 0.03 eV, or 27% of r²SCAN+rVV10's value."}, "held_by": "no bond or hydrogen bond, going by distances", "shortest_distances_Å": {"its H to the face's H": 2.09}, "states": {"the surface alone": {"bonded_neighbours_Å": {"H101": "O100 0.96"}, "bader_charges_e": {"H101": 0.62}, "gap_eV": {"r²SCAN+rVV10": 0.62, "HSE06-D3(BJ)": 1.64}, "band_edges_from_the_vacuum_eV": {"r²SCAN+rVV10": {"highest_filled": -6.48, "lowest_empty": -5.86}, "HSE06-D3(BJ)": {"highest_filled": -7.24, "lowest_empty": -5.6}}, "dipole_e_Å": -0.06}, "the free molecule": {"bonded_neighbours_Å": {"H117": "H118 0.74", "H118": "H117 0.74"}, "bader_charges_e": {"H117": 0.0, "H118": 0.0}, "homo_lumo_gap_eV": {"r²SCAN+rVV10": 10.91, "HSE06-D3(BJ)": 11.49}}, "the bound molecule": {"bonded_neighbours_Å": {"H101": "O100 0.96", "H117": "H118 0.75", "H118": "H117 0.75"}, "bader_charges_e": {"H101": 0.62, "H117": -0.02, "H118": 0.03, "sum over the atoms from the gas": 0.01}, "gap_eV": {"r²SCAN+rVV10": 0.64, "HSE06-D3(BJ)": 1.68}, "dipole_e_Å": -0.05}}, "vibrations": {"method": "r²SCAN+rVV10, harmonic, with imaginary wavenumbers written as negative", "moving_atoms": "H2", "zero_point_energy_less_the_reactants_eV": 0.06, "wavenumbers_per_cm": [4351, 445, 224, 191, 139, 89]}, "positions_Å": "O100 7.52 12.26 16.28; H101 6.78 12.51 16.83; H117 5.33 13.63 17.92; H118 5.21 13.84 17.21"}, "notes_on_the_binding": ["In HSE06-D3(BJ) the atoms' moments differ much from r²SCAN+rVV10's in the bound molecule."], "reactions": [{"sort": "addition of its H–H to the fragment's oxygen", "equation": "RuO₃(OH)* + H₂ → (RuO₃(OH)·H₂)*, with its H–H bond parted", "reacting_bonds": {"where_the_path's_search_began": "with its H going to an oxo ligand, and the H to an O atom bonded to one Ru", "bonds_to_form": ["H117–O113", "H118–O116"], "bonds_to_break": ["H117–H118"]}, "outcome": "One saddle was found on the path.", "values": [{"quantity": "barrier, from the bound molecule to the highest saddle", "eV": {"r²SCAN+rVV10": 0.15, "HSE06-D3(BJ)": 0.14, "optB88-vdW": 0.18, "rev-vdW-DF2": 0.15}, "agreement": "The slab's 4 methods with dispersion span 0.04 eV, or 27% of r²SCAN+rVV10's value."}, {"quantity": "energy of the highest saddle, from the reactants apart", "eV": {"r²SCAN+rVV10": 0.04, "HSE06-D3(BJ)": 0.01, "optB88-vdW": 0.04, "rev-vdW-DF2": 0.04}, "agreement": "The slab's 4 methods with dispersion agree on the sign, and span 0.03 eV, about a value near zero."}, {"quantity": "reaction energy with all the products on the surface, from the reactants apart", "eV": {"r²SCAN+rVV10": -3.64, "HSE06-D3(BJ)": -4.53, "optB88-vdW": -3.08, "rev-vdW-DF2": -3.1}, "agreement": "The slab's 4 methods with dispersion agree on the sign, and span 1.45 eV, or 40% of r²SCAN+rVV10's value."}], "notes": ["In HSE06-D3(BJ) the atoms' moments differ much from r²SCAN+rVV10's in the path's start."], "states": [{"state": "the path's start", "is": "a minimum", "energy_eV": -0.11, "lengths_Å": {"H117–O113": 3.16, "H118–O116": 2.87, "H117–H118": 0.75}, "bonded_neighbours_Å": {"O113": "Ru112 1.71", "O116": "Ru112 1.69", "H117": "H118 0.75", "H118": "H117 0.75"}, "bader_charges_e": {"O113": -0.64, "O116": -0.57, "H117": -0.02, "H118": 0.03, "sum over the atoms from the gas": 0.01}, "gap_eV": {"r²SCAN+rVV10": 0.64, "HSE06-D3(BJ)": 1.68}, "dipole_e_Å": -0.05}, {"state": "the saddle", "is": "a saddle", "energy_eV": 0.04, "lengths_Å": {"H117–O113": 1.79, "H118–O116": 1.83, "H117–H118": 0.78}, "angles_deg": {"H118–H117–O113": 129, "H117–H118–O116": 109}, "imaginary_wavenumber_per_cm": 407, "bonded_neighbours_Å": {"O113": "Ru112 1.74", "O116": "Ru112 1.71", "H117": "H118 0.78", "H118": "H117 0.78"}, "bader_charges_e": {"O113": -0.67, "O116": -0.59, "H117": 0.04, "H118": 0.07, "sum over the atoms from the gas": 0.11}, "gap_eV": {"r²SCAN+rVV10": 0.81, "HSE06-D3(BJ)": 1.84}, "dipole_e_Å": -0.02}, {"state": "the path's end", "is": "a minimum", "energy_eV": -3.64, "lengths_Å": {"H117–O113": 0.97, "H118–O116": 0.97, "H117–H118": 2.06}, "bonded_neighbours_Å": {"O113": "H117 0.97, Ru112 1.97, Al83 2.05", "O116": "H118 0.97, Ru112 1.88", "H117": "O113 0.97", "H118": "O116 0.97"}, "bader_charges_e": {"O113": -1.13, "O116": -0.99, "H117": 0.58, "H118": 0.58, "sum over the atoms from the gas": 1.16}, "gap_eV": {"r²SCAN+rVV10": 0.78, "HSE06-D3(BJ)": 1.83}, "dipole_e_Å": 0.17, "other_bonds_since_the_reactants": "Al83–O113 formed"}], "vibrations_at_its_top": {"method": "r²SCAN+rVV10, harmonic, with imaginary wavenumbers written as negative", "moving_atoms": "H2O2", "zero_point_energy_less_the_reactants_eV": 0.09, "wavenumbers_per_cm": [3737, 834, 794, 732, 547, 514, 414, 382, 289, 237, 189, -388]}, "positions_Å": {"the saddle": "Ru112 3.17 10.60 17.10; O113 4.88 10.82 16.92; O116 2.80 12.28 17.08; H117 4.99 12.59 17.17; H118 4.42 13.12 17.22", "the path's end": "Al83 4.95 10.83 14.50; Ru112 3.04 10.60 16.96; O113 4.93 10.97 16.54; O116 2.70 12.43 16.75; H117 5.20 11.88 16.75; H118 3.47 12.98 16.54"}}], "other_sorts_that_were_searched": [{"sort": "transfer of its hydrogen to the fragment's OH", "equation": "RuO₃(OH)* + H₂ → RuHO₃* + H₂O", "outcome": "The potential ranked it behind those above, so DFT didn't follow it."}, {"sort": "transfer of its hydrogen to the fragment's O", "equation": "RuO₃(OH)* + H₂ → RuHO₂(OH)₂*", "outcome": "The potential ranked it behind those above, so DFT didn't follow it."}], "rates": {"about": "Rates are by transition-state theory, from each named method's energies on r²SCAN+rVV10's structures, with a value for each temperature. The spread is the range of the methods' logarithms. rev-vdW-DF2 and optB88-vdW are close kin, so their agreement shows little. Gases are ideal, with their translation, rigid rotation, symmetry number and spin. Calculated vibrations are r²SCAN+rVV10's harmonic ones, of the whole molecule and of the surface's light atoms that it engages. A small imaginary one counts as real, and any under 50 cm⁻¹ is raised to that. Every site is taken to cover 0.2 nm², to match the calculated one, to ignore its neighbours and to trap each molecule that strikes it while it's empty. Desorption follows from that by detailed balance. “At once” marks a constant over kT/h, about 10¹³ s⁻¹, where this theory fails and no spread is given. A reaction's rate is how fast an unreacted site is converted for good, if that were its only reaction. A product can fall back until its by-product leaves, or until a further step uses it up, which is assumed to take a second. Only the time that a site spends unreacted is counted, so a rate can exceed that step's. The rate includes the wait for a molecule, so it can't exceed the collisions, and methods that all reach that limit may still differ on the barrier. Tunnelling, other conformers and a weakly bound molecule's free gliding are left out, so the spread isn't the whole error. These are single steps on an ideal face, and not rates of growth.", "celsius": [150, 250, 350, 450], "gas_pressure_Pa": 10, "log10_collisions_with_a_site_per_second": [5.3, 5.2, 5.2, 5.1], "the_whole_molecule": {"vibrations": "calculated", "entropy_of_adsorption_J_per_mol_K_at_250_C_and_1_bar": -77, "desorption": {"log10_prefactor_per_second_at_250_C": 13.0, "arrhenius_activation_energy_eV_at_250_C": {"r²SCAN+rVV10": 0.01, "rev-vdW-DF2": 0.02, "optB88-vdW": 0.04, "HSE06-D3(BJ)": 0.04}, "log10_rate_constant_per_second": {"r²SCAN+rVV10": [12.8, 12.9, 12.9, 12.9], "rev-vdW-DF2": [12.8, 12.9, 12.9, 12.9], "optB88-vdW": [12.5, 12.6, 12.7, 12.7], "HSE06-D3(BJ)": [12.5, 12.6, 12.7, 12.7], "spread": [0.3, 0.3, 0.2, 0.2]}}, "log10_share_of_sites_taken_if_it_did_not_react": {"r²SCAN+rVV10": [-7.6, -7.7, -7.7, -7.7], "rev-vdW-DF2": [-7.6, -7.7, -7.7, -7.7], "optB88-vdW": [-7.2, -7.4, -7.5, -7.5], "HSE06-D3(BJ)": [-7.3, -7.4, -7.5, -7.6], "spread": [0.4, 0.3, 0.2, 0.2]}}, "reactions": [{"equation": "RuO₃(OH)* + H₂ → (RuO₃(OH)·H₂)*, with its H–H bond parted", "vibrations": "calculated", "over_its_transition_state_from_the_bound_molecule": {"log10_prefactor_per_second_at_250_C": 11.1, "arrhenius_activation_energy_eV_at_250_C": {"r²SCAN+rVV10": 0.13, "rev-vdW-DF2": 0.14, "optB88-vdW": 0.17, "HSE06-D3(BJ)": 0.13}, "log10_rate_constant_per_second": {"r²SCAN+rVV10": [9.5, 9.8, 10.0, 10.2], "rev-vdW-DF2": [9.5, 9.8, 10.0, 10.1], "optB88-vdW": [9.1, 9.5, 9.7, 9.9], "HSE06-D3(BJ)": [9.6, 9.9, 10.1, 10.2], "spread": [0.5, 0.4, 0.4, 0.3]}}, "log10_reverse_rate_constant_per_second": {"r²SCAN+rVV10": [-27.6, -19.7, -14.3, -10.4], "rev-vdW-DF2": [-21.3, -14.6, -10.0, -6.7], "optB88-vdW": [-21.0, -14.4, -9.9, -6.6], "HSE06-D3(BJ)": [-37.9, -28.0, -21.3, -16.4], "spread": [16.9, 13.6, 11.4, 9.8]}, "log10_chance_that_a_colliding_molecule_reacts_before_it_leaves": {"r²SCAN+rVV10": [-3.3, -3.0, -2.9, -2.7], "rev-vdW-DF2": [-3.4, -3.1, -2.9, -2.7], "optB88-vdW": [-3.4, -3.1, -2.9, -2.8], "HSE06-D3(BJ)": [-2.9, -2.7, -2.6, -2.5], "spread": [0.5, 0.4, 0.3, 0.3]}, "log10_rate_per_site_per_second": {"r²SCAN+rVV10": [2.0, 2.2, 2.3, 2.4], "rev-vdW-DF2": [1.9, 2.1, 2.3, 2.4], "optB88-vdW": [1.9, 2.1, 2.3, 2.4], "HSE06-D3(BJ)": [2.3, 2.5, 2.6, 2.6], "spread": [0.4, 0.4, 0.3, 0.2]}}]}, "notes_on_the_results": {"doubts": ["The fragment is taken as given. By r²SCAN+rVV10 at 250 °C and 10 Pa it forms at 10^-6.8 s⁻¹ for each site, and falls back at 10^4.1 s⁻¹."]}, "run_times": ["r²SCAN+rVV10 relaxation, with the learned potential PET-MAD choosing the steps, 5 runs (116 to 118 atoms): 55 to 138 s each on 16 vCPUs (AMD EPYC, Intel Xeon).", "r²SCAN+rVV10 single point, with a search for lower electronic states, 8 runs (116 to 118 atoms): 66 to 674 s each on 16 vCPUs (AMD EPYC, Intel Xeon).", "r²SCAN+rVV10 relaxation of a molecule in the DFT code, with the learned potential PET-MAD choosing the steps (2 atoms): 13 s on 8 vCPUs (AMD EPYC).", "r²SCAN+rVV10 single point of a molecule in the DFT code, with a search for lower electronic states (2 atoms): 18 s on 8 vCPUs (AMD EPYC).", "search for the step's paths with the learned potential PET-MAD and D3(BJ), 3 runs (118 atoms): 1,336 to 8,274 s each on 16 vCPUs (Intel Xeon).", "first guesses at the step's saddles with the learned potential PET-MAD and D3(BJ), 3 runs (118 atoms): 363 to 450 s each on 16 vCPUs (Intel Xeon).", "searches for saddles and their ends with a learned potential, and not DFT, 7 runs (118 atoms): 7 to 160 s each on one shared H100.", "turning groups about their bonds, with no energies: 2 s on 4 vCPUs (Intel Xeon).", "checks of the proposed structures with the learned potential PET-MAD and D3(BJ) (118 atoms): 293 s on 8 vCPUs (AMD EPYC).", "r²SCAN+rVV10 search for saddles and their ends in the DFT code, with the learned potential PET-MAD choosing the steps (118 atoms): 995 s on 32 vCPUs (AMD EPYC).", "anneals by molecular dynamics, and relaxations with a learned potential, and not DFT (118 atoms): 49 s on one shared H100.", "rev-vdW-DF2 single point of a molecule in the DFT code, with a search for lower electronic states (2 atoms): 10 s on 8 vCPUs (AMD EPYC).", "optB88-vdW single point of a molecule in the DFT code, with a search for lower electronic states (2 atoms): 10 s on 8 vCPUs (AMD EPYC).", "HSE06-D3(BJ) single point of a molecule in the DFT code, with a search for lower electronic states (2 atoms): 9 s on 8 vCPUs (AMD EPYC).", "rev-vdW-DF2 single point, with a search for lower electronic states (116 atoms): 88 s on 16 vCPUs (Intel Xeon).", "optB88-vdW single point, with a search for lower electronic states (116 atoms): 83 s on 16 vCPUs (AMD EPYC).", "HSE06-D3(BJ) single point, with a search for lower electronic states (116 atoms): 409 s on 16 vCPUs (AMD EPYC).", "rev-vdW-DF2 single points on 3 structures in the DFT code, with a search for lower electronic states (118 atoms): 223 s on 16 vCPUs (Intel Xeon).", "optB88-vdW single points on 3 structures in the DFT code, with a search for lower electronic states (118 atoms): 146 s on 16 vCPUs (AMD EPYC).", "HSE06-D3(BJ) single points on 3 structures in the DFT code, with a search for lower electronic states (118 atoms): 1,502 s on 16 vCPUs (AMD EPYC).", "r²SCAN+rVV10 force constants by finite differences in the DFT code, 4 runs (116 to 118 atoms): 121 to 410 s each on 16 vCPUs (AMD EPYC, Intel Xeon).", "r²SCAN+rVV10 force constants by finite differences in the DFT code (2 atoms): 25 s on 8 vCPUs (AMD EPYC)."]}